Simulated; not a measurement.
{"formula": "TaW3B4", "space_group": "Pmm2", "property": "plasma frequency and Fermi velocity", "method": {"name": "r²SCAN", "program": "The DFT code and BoltzTraP2 26.3.1", "known_error": "In our tests on 28 metals, its plasma frequencies missed the measured ones by 13% in the median and were mostly too high, most of all in the magnets Fe and FeSn, at 1.7 and 2.6 times the measured."}, "notes": ["BoltzTraP2 interpolated the bands from 1040 irreducible k-points. The sums over the Fermi surface are at 300 K, without spin–orbit coupling. The plasma frequency is Drude's, unscreened. All electrons are taken to have one mean free path λ, which isn't calculated. Correlations that make electrons heavier are left out."], "structure": {"cell": {"a": 3.097, "b": 3.194, "c": 8.529}, "sites": [["Ta", "1a", 0, 0, 0], ["W", "1b", 0, 0.5, 0.5003], ["W", "1c", 0.5, 0, 0.2927], ["W", "1d", 0.5, 0.5, 0.7864], ["B", "1a", 0, 0, 0.705], ["B", "1b", 0, 0.5, 0.2077], ["B", "1c", 0.5, 0, 0.5823], ["B", "1d", 0.5, 0.5, 0.0894]], "relaxed_in": "r²SCAN", "starting_structure": "a calculated one from the Materials Project"}, "values": {"plasma_frequency_eV": 6.33, "rms_fermi_velocity_1e5_m_per_s": 7.23, "resistivity_times_mean_free_path_1e-16_ohm_m2": 9.43, "lowest_plasma_frequency_eV": 5.87, "highest_plasma_frequency_eV": 6.92, "resistivity_times_mean_free_path_along_best_axis_1e-16_ohm_m2": 7.36, "resistivity_times_mean_free_path_along_worst_axis_1e-16_ohm_m2": 11.2}, "ground_state": {"method": "r²SCAN", "program": "dft", "energy_above_hull_meV_per_atom": 11, "magnetic_order": "none"}, "notes_on_the_results": {"notes": ["The plasma frequency is 6.92 eV along a, 6.15 along c and 5.87 along b, with a root mean square of 6.33. On their own k-mesh, these sums have 0.31 states per eV and atom at the Fermi level.", "The resistivity times λ is 7.36 × 10⁻¹⁶ Ω m² along a, 10.8 along b and 11.2 along c, with a harmonic mean of 9.43."]}, "run_times": {"this_property": ["r²SCAN single point with band energies (8 atoms, 528 k-points, bands at 168 k-points): 21 s on 4 vCPUs (AMD EPYC).", "r²SCAN single point with band energies, 4 runs (8 atoms, 528 k-points): from 9 s to 10 s (both of those: bands at 320 k-points) on 16 vCPUs (AMD EPYC), summing to 39 s.", "BoltzTraP2, band interpolation and Boltzmann transport, 3 runs (8 atoms, 5 bands): from 9 s (168 irreducible k-points) to 17 s (1,040 irreducible k-points) on 4 vCPUs (AMD EPYC), summing to 37 s.", "Together these used 14 vCPU-minutes."]}}